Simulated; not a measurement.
{"formula": "Cu2CdGeSe4", "space_group": "I-42m", "property": "surface energy and band edges", "of": {"face": "(1 1 2)", "terminations": ["Cu2CdGe, with Se at 0.63 Å beneath it as cut", "3 Se, with Se at 0.26 Å beneath it as cut"]}, "method": {"name": "r²SCAN on a slab", "program": "dft"}, "notes": ["The cut breaks 3.6 Cu–Se (2.41 Å), 1.8 Cd–Se (2.66 Å) and 1.8 Ge–Se (2.41 Å) bonds per nm², for the two new faces together.", "The slab's two sides differ, so its energy and stress are their means, and any pair of numbers is in the order of the terminations.", "The slab is bare and stoichiometric. A learned potential (PET-OMat) chose its cut.", "The remaining notes are on the crystal's structure and ground state.", "r²SCAN puts Cu's and Ag's filled d levels too high, so such a compound's gap is typically 0.6 to 1.1 eV too narrow, and can close."], "caution": "Some of these results are doubtful; see the notes after them.", "values": {"mean_surface_energy_J_per_m2": null, "ionisation_energy_eV": null, "electron_affinity_eV": null}, "structure": {"cell": {"a": 5.774, "c": 11.083}, "sites": [["Cu", "4d", 0, 0.5, 0.25], ["Cd", "2a", 0, 0, 0], ["Ge", "2b", 0, 0, 0.5], ["Se", "8i", 0.2306, 0.2306, 0.3647]], "relaxed_in": "r²SCAN", "starting_structure": "a calculated one from the Materials Project", "slab": {"atoms": 48, "thickness_A": 19.7, "surface_cell": {"a": 6.88, "b": 8.16, "gamma": 90.0}}}, "ground_state": {"method": "r²SCAN", "program": "dft", "energy_above_hull_meV_per_atom": 3, "magnetic_order": "none"}, "notes_on_the_results": {"notes": ["As cut, the slab seems to have an electric field inside, from a polar cut or from charge that passes between its sides, and it wasn't relaxed. Another termination of this face needn't have one. Such a field tilts a slab's levels, and makes its energy depend on its thickness. So its figures are unreliable, and none is given as a value.", "The remaining notes are on the crystal's structure and ground state.", "Learned potentials relaxed some other structures of this formula and put them higher, and DFT didn't calculate them, so one may still be lower."], "on_the_method": {"known_error": "None applies, since it gives no value."}}, "run_times": {"this_property": ["The learned potential PET-OMat, first guess at the structure, which DFT may not use (8 atoms): 9 s on 4 vCPUs (AMD EPYC).", "The learned potential PET-OMat, screening and relaxations of candidate slabs, 4 runs (at most 128 atoms): from 41 s (1 face) to 3.4 min (12 faces) on 16 vCPUs, summing to 6.0 min.", "r²SCAN relaxation in a fixed cell, 9 runs (cell with vacuum): from 60 s (24 atoms, 16 k-points, 4 steps) to 35 min (64 atoms, 12 k-points, 6 steps) on 16 vCPUs, summing to 1.7 h.", "r²SCAN single point, 9 runs: from 12 s (8 atoms, 175 k-points) to 9.3 min (8 atoms, 1,120 k-points) on 4 vCPUs (AMD EPYC), summing to 17 min.", "r²SCAN single point, 16 runs: from 45 s (16 atoms, 105 k-points) to 14 min (64 atoms, 15 k-points, cell with vacuum) on 16 vCPUs, summing to 63 min.", "r²SCAN single point (64 atoms, 48 k-points, cell with vacuum): 7.7 min on 32 vCPUs (AMD EPYC).", "r²SCAN single point with band energies, 3 runs (cell with vacuum): from 3.6 min (32 atoms, 25 k-points, bands at 28 k-points) to 22 min (64 atoms, 15 k-points, bands at 18 k-points) on 16 vCPUs, summing to 37 min.", "r²SCAN single point with band energies, 2 runs (8 atoms, bands at 1 k-point): 10 s (75 k-points) and 12 s (5×5×5 k-mesh) on 4 vCPUs (AMD EPYC).", "HSE06 single point with band energies, 2 runs (8 atoms, 75 k-points): 29 s (bands at 1 k-point) and 59 s (bands at 3 k-points) on 16 vCPUs (AMD EPYC).", "HSE06 single point, 3 runs: from 38 s (8 atoms, 75 k-points) to 16 min (24 atoms, 9 k-points, cell with vacuum) on 16 vCPUs, summing to 21 min.", "HSE06 single point, 2 runs (48 atoms, 6 k-points, cell with vacuum): 23 min to 2.7 h each on 32 vCPUs (AMD EPYC).", "Together these used 167 vCPU-hours.", "These runs were for 5 cuts of its faces together."]}}